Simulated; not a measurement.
{"material": "amorphous SiO₂/largely crystalline HfO₂ with an oxide layer of 75% Pm and 25% Eu", "family": "dipole layers between amorphous silica and largely crystalline hafnia", "design": {"dopant": "Eu", "codopant": "Pm", "share": 75}, "added_cations_1e14_per_cm2": {"Eu": 1.81, "Pm": 5.44}, "method": "Learned potentials made this structure. NEP89 quenched the two films, and PET-MAD relaxed them, and then, with every mass set to 25 u, melted the middle of the stack at 5000 K, held it at 3200 K for 4.5 ps, cooled it to 1400 K in 9 ps and then to 100 K, and relaxed it. r²SCAN in VASP at 420 eV (PAW, Γ point, dipole correction) then relaxed it for up to 12 steps, towards 0.12 eV/Å. Atoms tagged 0 stayed where the potentials put them, and those tagged 2 moved as one body. A threshold shift is the vacuum step of a blank, which is the same stack with a layer of HfO₂, less this stack's. The learned potential is poor for open 4f shells, so it melted Y in place of Eu, and only the DFT relaxation tells the two apart. There Eu is trivalent, with its 4f electrons held in the core, so their levels are left out of the gap. The learned potential is poor for open 4f shells, so it melted La in place of Pm, and only the DFT relaxation tells the two apart. There Pm is trivalent, with its 4f electrons held in the core, so their levels are left out of the gap. Our DFT code has no PAW file of Eu, Gd or Yb with 4f in the core, so VASP calculated these cells. The undoped ones are our DFT code's.", "check_against_measurements": "This method missed its check: for six elements, differences between mean shifts were 0.32 V off, where 0.25 was allowed and predicting no change gives 0.44. That supports a large change's direction, and not its size. The other quantities are unchecked. No measured shift was compared for Eu. No measured shift was compared for Pm.", "limits": "There is no silicon channel, gate metal or fixed charge, and the layer was put at the interface by hand. The potentials have no explicit long-range electrostatics. PET-MAD's energies favour large dipoles more than r²SCAN's do, so it probably exaggerates differences between layers. The slab's free faces can set its gap. The melt's height is fixed by an assumed volume for each oxide, which the added thickness mostly repeats.", "note": "This is one small glass. Its step scatters from glass to glass by 0.6 to 1.2 V, depending on the layer, so only the mean of many is a prediction. A state's shares are of its weight inside VASP's PAW spheres, and another division would give other shares.", "caution": "Some of these results are doubtful; see the notes after them.", "zero_of_the_shifts": "The blank only adds HfO₂ to HfO₂, which should shift nothing, yet its vacuum step lies 0.26 ± 0.05 V from that of the stack with no layer, for an unknown cause. So the zero of these shifts is unsure by about that much, and those from the blank were mostly more negative than the measured ones.", "threshold_shift_of_all_cells_V": {"mean": -0.5, "standard_error": 0.063, "cells": 128, "mean_from_the_stack_with_no_layer": -0.236}, "r2SCAN": {"vacuum_step_hafnia_less_silica_eV": -1.268, "slab_gap_eV": 4.162, "highest_filled_state_shares": {"Si": 0.0, "O": 0.93, "Hf": 0.03, "Pm": 0.03, "Eu": 0.01}, "lowest_empty_state_shares": {"Si": 0.0, "O": 0.15, "Hf": 0.85, "Pm": 0.0, "Eu": 0.0}, "threshold_shift_V": -0.258, "largest_force_left_eV_per_angstrom": 0.208, "dopants": {"Eu": {"effective_coordination_number": 5.41, "oxygen_bond_angstrom": 2.313, "share_of_its_oxygens_on_Si": 0.27, "share_of_its_oxygens_on_Hf": 0.55}, "Pm": {"effective_coordination_number": 4.88, "oxygen_bond_angstrom": 2.323, "share_of_its_oxygens_on_Si": 0.48, "share_of_its_oxygens_on_Hf": 0.52}}, "Si_O_Si_bridges": 42, "oxygens_on_one_Si": 12, "O_O_bonds": 0}, "structure_from_the_learned_potentials": {"cell_angstrom": [10.5, 10.5, 30.0], "elements": "Si Si O O Si O Si O Si Si O O O O O O Si O O Si O O Si O O O O O Si O O O O Si O O Si Si O O Si O Si Si O O Si Si O O O O O O Si O O O O O O O Si O O Si O Si Si O O Si O O O Hf Hf O Hf Hf O Hf Hf O O O O O O Hf O O O O O O O O O Hf Hf O O O Hf Hf O O O Hf O O O O Hf O Hf O O Hf Hf O Hf Hf Hf Hf O O O O O Hf O Hf O O O O O Hf O O O Hf Pm O O O Pm O O O Eu Eu Pm O O O O Pm Pm Pm O O", "tags": "10101111000111100010000110110000000110011110001110101001110001100001000111221222111212212211122122212112111212222121112212112121112222112121112211111111111111111111", "positions_angstrom": [[10.012, 4.922, 11.211], [3.743, 7.962, 6.424], [8.709, 6.064, 17.202], [6.683, 7.696, 8.319], [1.451, 3.578, 12.91], [1.31, 7.922, 9.747], [6.13, 8.46, 11.424], [2.72, 5.634, 9.502], [7.82, 4.75, 7.477], [2.595, 2.684, 7.753], [5.491, 1.182, 6.59], [0.458, 1.076, 10.948], [8.725, 4.931, 12.147], [4.795, 2.789, 13.079], [6.029, 9.754, 10.47], [7.615, 5.301, 8.995], [2.109, 6.927, 8.733], [10.08, 1.79, 8.59], [6.3, 7.004, 10.698], [6.416, 6.373, 9.203], [4.412, 10.348, 8.552], [3.906, 3.559, 8.073], [4.159, 0.345, 7.016], [7.421, 8.727, 12.464], [4.857, 8.397, 12.42], [9.396, 4.462, 7.314], [2.218, 3.968, 14.295], [2.502, 2.936, 11.868], [6.806, 7.455, 6.707], [1.114, 6.364, 7.601], [6.284, 1.548, 9.087], [2.072, 2.208, 9.19], [2.573, 7.153, 5.572], [4.028, 4.717, 9.193], [5.128, 5.672, 8.541], [10.455, 3.624, 10.324], [10.154, 7.776, 9.773], [6.64, 1.864, 7.521], [7.368, 5.939, 6.452], [0.764, 4.955, 12.346], [8.237, 4.499, 17.438], [7.108, 7.139, 15.095], [9.092, 8.963, 12.436], [9.496, 8.738, 6.779], [3.752, 9.564, 6.124], [1.523, 3.654, 7.08], [0.369, 0.889, 12.565], [0.544, 2.202, 9.804], [2.563, 6.632, 14.214], [0.493, 5.216, 5.384], [4.499, 4.018, 10.588], [6.892, 3.44, 7.244], [0.43, 5.59, 15.487], [9.544, 8.254, 8.34], [1.056, 6.641, 6.009], [9.996, 6.225, 10.216], [9.524, 8.767, 10.87], [3.338, 1.079, 17.021], [3.296, 7.754, 7.988], [2.926, 1.389, 6.863], [8.011, 1.134, 7.124], [9.502, 0.002, 12.844], [2.002, 5.418, 15.112], [10.473, 7.84, 5.827], [5.292, 7.533, 6.091], [9.605, 1.288, 7.096], [10.063, 10.273, 6.714], [5.26, 0.504, 9.784], [0.107, 3.94, 6.376], [7.954, 8.522, 6.237], [10.096, 2.412, 5.987], [4.125, 2.792, 11.625], [3.534, 2.226, 20.152], [7.15, 7.613, 19.192], [1.897, 4.025, 22.799], [8.617, 0.524, 24.181], [4.595, 1.824, 18.372], [4.615, 7.529, 22.606], [3.37, 0.526, 24.19], [6.031, 2.275, 23.08], [6.452, 0.7, 18.83], [10.478, 2.29, 18.97], [2.432, 3.911, 20.619], [9.868, 4.028, 22.595], [2.157, 7.466, 18.74], [9.866, 0.527, 22.599], [4.666, 2.279, 24.557], [3.685, 5.399, 20.326], [4.616, 0.53, 22.603], [0.784, 5.776, 23.081], [7.271, 4.375, 18.783], [1.792, 9.164, 21.041], [8.947, 2.356, 20.239], [9.865, 7.527, 22.596], [1.896, 7.528, 22.801], [8.372, 9.246, 16.996], [9.914, 2.278, 24.555], [7.474, 9.277, 24.605], [7.474, 5.772, 24.61], [5.618, 9.141, 19.221], [6.031, 9.276, 23.083], [9.046, 5.71, 20.523], [2.835, 5.289, 16.482], [2.223, 2.276, 24.616], [8.727, 7.66, 20.469], [7.608, 0.732, 20.599], [1.086, 2.198, 20.987], [2.224, 9.276, 24.615], [9.985, 7.763, 19.015], [3.368, 7.526, 24.192], [7.146, 0.526, 22.789], [4.616, 4.033, 22.605], [1.896, 0.526, 22.802], [9.632, 3.791, 17.838], [0.783, 2.276, 23.084], [3.901, 10.282, 19.315], [7.297, 7.533, 17.063], [6.522, 2.399, 21.039], [9.915, 9.272, 24.555], [8.62, 7.522, 24.182], [7.921, 4.116, 20.755], [7.473, 2.273, 24.604], [2.358, 0.523, 20.535], [10.032, 9.652, 18.13], [0.782, 9.275, 23.084], [2.686, 7.297, 20.589], [7.146, 4.026, 22.79], [5.709, 6.212, 17.351], [4.563, 7.566, 19.7], [9.366, 1.092, 17.709], [7.143, 7.524, 22.797], [3.368, 4.026, 24.192], [9.915, 5.773, 24.552], [8.619, 4.023, 24.18], [0.777, 9.04, 16.768], [6.321, 0.227, 14.787], [4.666, 5.777, 24.567], [1.324, 5.783, 21.0], [2.223, 5.776, 24.611], [5.384, 5.61, 19.267], [6.441, 9.532, 21.004], [6.374, 5.499, 20.997], [4.668, 9.278, 24.561], [6.029, 5.774, 23.088], [4.189, 1.232, 14.755], [9.832, 7.876, 13.347], [3.701, 9.368, 14.824], [0.317, 2.422, 13.189], [2.904, 9.191, 17.146], [1.419, 3.782, 18.941], [4.408, 1.334, 10.891], [5.702, 8.985, 17.159], [5.801, 8.747, 14.426], [7.359, 0.75, 16.649], [2.401, 8.474, 13.058], [8.971, 9.804, 20.089], [1.66, 0.126, 13.152], [7.565, 4.072, 16.042], [1.075, 0.484, 18.987], [0.658, 5.88, 17.961], [5.11, 4.447, 16.085], [8.967, 5.834, 14.241], [4.668, 3.879, 18.335], [5.616, 2.147, 16.573]]}, "structure_after_r2SCAN": {"cell_angstrom": [10.5, 10.5, 30.0], "elements": "Si Si O O Si O Si O Si Si O O O O O O Si O O Si O O Si O O O O O Si O O O O Si O O Si Si O O Si O Si Si O O Si Si O O O O O O Si O O O O O O O Si O O Si O Si Si O O Si O O O Hf Hf O Hf Hf O Hf Hf O O O O O O Hf O O O O O O O O O Hf Hf O O O Hf Hf O O O Hf O O O O Hf O Hf O O Hf Hf O Hf Hf Hf Hf O O O O O Hf O Hf O O O O O Hf O O O Hf Pm O O O Pm O O O Eu Eu Pm O O O O Pm Pm Pm O O", "tags": "10101111000111100010000110110000000110011110001110101001110001100001000111221222111212212211122122212112111212222121112212112121112222112121112211111111111111111111", "positions_angstrom": [[9.997, 4.906, 11.194], [3.743, 7.962, 6.424], [8.915, 5.851, 16.736], [6.683, 7.696, 8.319], [1.46, 3.512, 12.875], [1.319, 7.93, 9.74], [6.166, 8.476, 11.388], [2.725, 5.64, 9.512], [7.82, 4.75, 7.477], [2.595, 2.684, 7.753], [5.491, 1.182, 6.59], [0.434, 1.053, 10.915], [8.72, 4.928, 12.139], [4.768, 2.855, 13.101], [6.07, 9.758, 10.424], [7.615, 5.301, 8.995], [2.109, 6.927, 8.733], [10.08, 1.79, 8.59], [6.301, 7.007, 10.69], [6.416, 6.373, 9.203], [4.412, 10.348, 8.552], [3.906, 3.559, 8.073], [4.159, 0.345, 7.016], [7.465, 8.723, 12.408], [4.86, 8.437, 12.345], [9.396, 4.462, 7.314], [2.248, 3.89, 14.233], [2.503, 2.926, 11.79], [6.806, 7.455, 6.707], [1.114, 6.364, 7.601], [6.284, 1.548, 9.087], [2.072, 2.208, 9.19], [2.573, 7.153, 5.572], [4.028, 4.717, 9.193], [5.128, 5.672, 8.541], [10.448, 3.621, 10.299], [10.165, 7.776, 9.763], [6.64, 1.864, 7.521], [7.368, 5.939, 6.452], [0.725, 4.89, 12.362], [8.482, 4.31, 17.13], [7.403, 7.039, 14.835], [9.131, 8.94, 12.383], [9.496, 8.738, 6.779], [3.752, 9.564, 6.124], [1.523, 3.654, 7.08], [0.422, 0.817, 12.524], [0.545, 2.196, 9.8], [2.867, 6.49, 13.884], [0.493, 5.216, 5.384], [4.526, 4.02, 10.58], [6.892, 3.44, 7.244], [0.758, 5.747, 15.385], [9.544, 8.254, 8.34], [1.056, 6.641, 6.009], [10.018, 6.226, 10.219], [9.521, 8.8, 10.81], [3.466, 1.038, 16.785], [3.296, 7.754, 7.988], [2.926, 1.389, 6.863], [8.011, 1.134, 7.124], [9.546, -0.042, 12.853], [2.284, 5.41, 14.919], [10.473, 7.84, 5.827], [5.292, 7.533, 6.091], [9.605, 1.288, 7.096], [10.063, 10.273, 6.714], [5.269, 0.505, 9.785], [0.107, 3.94, 6.376], [7.954, 8.522, 6.237], [10.096, 2.412, 5.987], [4.139, 2.808, 11.624], [3.756, 2.141, 19.812], [7.306, 7.488, 18.868], [2.139, 3.952, 22.378], [8.859, 0.45, 23.76], [4.805, 1.769, 18.059], [4.857, 7.456, 22.185], [3.612, 0.453, 23.77], [6.273, 2.202, 22.66], [6.651, 0.653, 18.401], [10.757, 2.205, 18.637], [2.696, 3.854, 20.223], [10.11, 3.955, 22.174], [2.273, 7.406, 18.38], [10.108, 0.454, 22.178], [4.908, 2.206, 24.136], [3.923, 5.353, 19.966], [4.858, 0.456, 22.182], [1.026, 5.703, 22.66], [7.523, 4.277, 18.47], [2.01, 9.087, 20.658], [9.187, 2.267, 19.887], [10.107, 7.454, 22.175], [2.138, 7.455, 22.38], [8.453, 9.281, 16.637], [10.156, 2.205, 24.134], [7.716, 9.204, 24.184], [7.715, 5.698, 24.189], [5.811, 9.062, 18.806], [6.273, 9.203, 22.662], [9.297, 5.654, 20.111], [3.227, 5.249, 16.207], [2.465, 2.203, 24.195], [8.908, 7.593, 20.073], [7.812, 0.668, 20.161], [1.325, 2.134, 20.588], [2.466, 9.203, 24.194], [10.009, 7.658, 18.474], [3.61, 7.453, 23.772], [7.388, 0.452, 22.368], [4.858, 3.96, 22.184], [2.138, 0.453, 22.382], [9.915, 3.736, 17.596], [1.025, 2.202, 22.664], [4.117, 10.198, 18.973], [7.611, 7.434, 16.782], [6.759, 2.32, 20.637], [10.157, 9.199, 24.134], [8.862, 7.449, 23.761], [8.204, 4.042, 20.39], [7.714, 2.2, 24.183], [2.574, 0.438, 20.166], [10.144, 9.617, 17.704], [1.024, 9.202, 22.663], [2.898, 7.214, 20.184], [7.388, 3.953, 22.37], [6.076, 6.041, 16.997], [4.74, 7.504, 19.278], [9.619, 1.082, 17.382], [7.384, 7.451, 22.376], [3.61, 3.952, 23.771], [10.157, 5.7, 24.131], [8.861, 3.95, 23.759], [0.916, 9.064, 16.378], [6.349, 0.21, 14.535], [4.908, 5.704, 24.146], [1.545, 5.703, 20.589], [2.465, 5.703, 24.191], [5.632, 5.566, 18.914], [6.66, 9.466, 20.585], [6.637, 5.429, 20.621], [4.91, 9.205, 24.14], [6.271, 5.7, 22.667], [4.278, 1.137, 14.609], [9.934, 7.828, 13.21], [3.725, 9.333, 14.751], [0.366, 2.331, 13.185], [2.968, 9.235, 16.96], [1.688, 3.723, 18.564], [4.448, 1.337, 10.915], [5.831, 8.697, 16.818], [5.883, 8.646, 14.418], [7.648, 1.073, 16.127], [2.597, 8.468, 13.008], [9.181, 9.704, 19.71], [1.743, 0.047, 13.002], [7.841, 3.574, 15.849], [1.304, 0.358, 18.629], [0.781, 5.795, 17.724], [5.315, 4.359, 15.81], [9.277, 5.884, 14.112], [4.924, 3.809, 18.039], [5.653, 2.135, 16.206]]}, "notes_on_the_results": {"known_limit": "Where our DFT code holds a lanthanide's 4f shell in the core, it uses pslibrary's PAW files with an added f projector. That projector was set by agreement with VASP, so a repeat in VASP isn't wholly independent. "}, "run_times": ["melt and quench of 2 cells with the learned potential PET-MAD, 64 runs (164 atoms): 1,916 to 7,999 s each on 4 vCPUs (AMD EPYC, Intel Xeon).", "r²SCAN relaxation in VASP, 128 runs (164 atoms): 861 to 7,116 s each on 16 vCPUs (AMD EPYC, Intel Xeon).", "HSE06 single point in VASP, 4 runs (164 atoms): 1,146 to 2,007 s each on 16 vCPUs (AMD EPYC)."]}